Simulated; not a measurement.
{"series": "MoCl2* → MoCl* + Cl*, on the clean faces of conductors", "what_changes": "the face", "about": "These values are gathered from the members' own records, and the series may have further members that aren't given here. A pair of members is compared in the methods that have both. The methods disagree on it if two put it in opposite orders, each by more than any stated margin, and it's otherwise too close to tell if one is within that margin. Signs are counted likewise. A percentage is null where the mean size is within the margin. Agreement between methods doesn't show that they're right.", "quantities": [{"quantity": "the reaction's energy, in eV", "methods_and_checks": ["Plane-wave PAW DFT. rev-vdW-DF2 made the structures and vibrations, from starts that learned potentials proposed, and r²SCAN+rVV10, optB88-vdW and RPBE are single points on those structures. optB88-vdW is close kin to rev-vdW-DF2, so their agreement shows little, and RPBE has no dispersion, so it binds large fragments too weakly. A star marks what is adsorbed. Each fragment is alone in its cell on a clean face, where a film that grows is crowded and rough. Energies are electronic, with no zero-point energy unless they say so. Against 9 binding energies of H, O and small molecules on Ru, Rh and Ir, derived from measurements, the mean absolute error was 0.33 eV (29% of the mean size) in rev-vdW-DF2, 0.49 (43%) in r²SCAN+rVV10, 0.33 (29%) in optB88-vdW and 0.29 (25%) in RPBE. In rev-vdW-DF2, all of them were too strong. RPBE's error is mostly that of NH₃ and two alkanes, which it binds too weakly or not at all. In rev-vdW-DF2, 7 differences between them of over 0.2 eV (0.61 on average) were 25% off, and 100% had the right sign. So rev-vdW-DF2 missed our pass mark (0.2 eV and 25%, with differences under 50% off and 85% right in sign). Trends between faces are barely tested. No measured case had a halogen, a precursor or a large ligand, or was on Mo or a compound. In all 26 whole reactions that were checked against tabulated enthalpies (of metal halides, carbonyls and RuO₄), all four methods put the way from the gaseous precursor to the film too far uphill, by a mean 1.6 to 1.9 eV a molecule (47% to 57% of the mean size). Their spread doesn't show this error, and how it's shared among the steps is unknown."], "members": [{"member": "Mo(110)", "rev-vdW-DF2": 0.04, "r²SCAN+rVV10": -0.01, "optB88-vdW": 0.06, "RPBE": 0.11}, {"member": "Mo(111)", "rev-vdW-DF2": -0.03, "r²SCAN+rVV10": -0.07, "optB88-vdW": -0.03, "RPBE": 0.03}, {"member": "Mo(321)", "rev-vdW-DF2": -0.35, "r²SCAN+rVV10": -0.43, "optB88-vdW": -0.35, "RPBE": -0.48}, {"member": "Mo₃Si(110)", "rev-vdW-DF2": 0.21, "r²SCAN+rVV10": 0.24, "optB88-vdW": 0.21, "RPBE": -0.05}, {"member": "Mo₅Si₃(110)", "rev-vdW-DF2": 0.26, "r²SCAN+rVV10": 0.31, "optB88-vdW": 0.2, "RPBE": -0.13}, {"member": "hexagonal MoSi₂(10-11)", "rev-vdW-DF2": -0.35, "r²SCAN+rVV10": -0.36, "optB88-vdW": -0.36, "RPBE": -0.29}, {"member": "tetragonal MoSi₂(110)", "rev-vdW-DF2": 0.58, "r²SCAN+rVV10": 0.88, "optB88-vdW": 0.52, "RPBE": 0.34}, {"member": "tetragonal MoSi₂(112)", "rev-vdW-DF2": -0.19, "r²SCAN+rVV10": -0.13, "optB88-vdW": -0.24, "RPBE": -0.37}, {"member": "β-Mo₂N(001)", "rev-vdW-DF2": 0.31, "r²SCAN+rVV10": 0.36, "optB88-vdW": 0.35, "RPBE": 0.18}], "agreement": {"margin": 0.05, "all methods but RPBE": {"on_each_member's_sign": {"agree": 7, "disagree": 0, "too_close_to_tell": 2}, "on_each_pair's_order": {"agree": 33, "disagree": 0, "too_close_to_tell": 3}}, "all methods": {"on_each_member's_sign": {"agree": 5, "disagree": 1, "too_close_to_tell": 3}, "on_each_pair's_order": {"agree": 28, "disagree": 6, "too_close_to_tell": 2}}, "r²SCAN+rVV10 against rev-vdW-DF2": {"on_each_member's_sign": {"agree": 7, "disagree": 0, "too_close_to_tell": 2}, "on_each_pair's_order": {"agree": 33, "disagree": 0, "too_close_to_tell": 3}, "mean_difference": 0.0344, "mean_absolute_difference_as_percent_of_the_mean_size": 28.9, "mean_absolute_difference_in_changes_between_members_as_percent_of_their_mean_size": 30.6}, "optB88-vdW against rev-vdW-DF2": {"on_each_member's_sign": {"agree": 7, "disagree": 0, "too_close_to_tell": 2}, "on_each_pair's_order": {"agree": 33, "disagree": 0, "too_close_to_tell": 3}, "mean_difference": -0.0133, "mean_absolute_difference_as_percent_of_the_mean_size": 10.3, "mean_absolute_difference_in_changes_between_members_as_percent_of_their_mean_size": 11.0}, "RPBE against rev-vdW-DF2": {"on_each_member's_sign": {"agree": 5, "disagree": 1, "too_close_to_tell": 3}, "on_each_pair's_order": {"agree": 28, "disagree": 5, "too_close_to_tell": 3}, "mean_difference": -0.127, "mean_absolute_difference_as_percent_of_the_mean_size": 65.5, "mean_absolute_difference_in_changes_between_members_as_percent_of_their_mean_size": 50.4}}}, {"quantity": "the barrier, as the rise from the reactants to the highest of them, the top and the products, in eV", "methods_and_checks": ["Plane-wave PAW DFT. rev-vdW-DF2 made the structures and vibrations, from starts that learned potentials proposed, and r²SCAN+rVV10, optB88-vdW and RPBE are single points on those structures. optB88-vdW is close kin to rev-vdW-DF2, so their agreement shows little, and RPBE has no dispersion, so it binds large fragments too weakly. A star marks what is adsorbed. Each fragment is alone in its cell on a clean face, where a film that grows is crowded and rough. Energies are electronic, with no zero-point energy unless they say so. Against 15 barriers of small molecules on Ru, Rh, Ir and NiAl, derived from measurements (three are those of functionals that match molecular beams, one of them RPBE), the mean absolute error was 0.41 eV (46% of the mean size) in rev-vdW-DF2, 0.50 (55%) in r²SCAN+rVV10, 0.35 (39%) in optB88-vdW and 0.16 (18%) in RPBE. On average rev-vdW-DF2 put the 7 from the gas 0.56 eV (77%) too low, the 5 splittings on the surface 0.29 eV (31%) too low and the 3 recombinations 0.28 eV (22%) too high. In rev-vdW-DF2, 29 differences between them of over 0.2 eV (0.87 on average) were 58% off, and 86% had the right sign. So rev-vdW-DF2 missed our pass mark (0.2 eV and 25%, with differences under 50% off and 85% right in sign). RPBE met it. Trends between faces are barely tested. No measured case had a halogen, a precursor or a large ligand, or was on Mo or a silicide. In all 26 whole reactions that were checked against tabulated enthalpies (of metal halides, carbonyls and RuO₄), all four methods put the way from the gaseous precursor to the film too far uphill, by a mean 1.6 to 1.9 eV a molecule (47% to 57% of the mean size). Their spread doesn't show this error, and how it's shared among the steps is unknown."], "members": [{"member": "Mo(110)", "rev-vdW-DF2": 0.38, "r²SCAN+rVV10": 0.35, "optB88-vdW": 0.4, "RPBE": 0.49}, {"member": "Mo(111)", "rev-vdW-DF2": 0.23, "r²SCAN+rVV10": 0.24, "optB88-vdW": 0.24, "RPBE": 0.34}, {"member": "Mo(321)", "rev-vdW-DF2": 0.17, "r²SCAN+rVV10": 0.12, "optB88-vdW": 0.17, "RPBE": 0.14}, {"member": "Mo₃Si(110)", "note": "The Mo–Cl distance is already 3.21 Å in the minimum before this saddle, which is past what counts as a bond.", "rev-vdW-DF2": 0.35, "r²SCAN+rVV10": 0.43, "optB88-vdW": 0.33, "RPBE": 0.15}, {"member": "Mo₅Si₃(110)", "rev-vdW-DF2": 1.24, "r²SCAN+rVV10": 1.38, "optB88-vdW": 1.19, "RPBE": 0.89}, {"member": "hexagonal MoSi₂(10-11)", "rev-vdW-DF2": 0.41, "r²SCAN+rVV10": 0.57, "optB88-vdW": 0.42, "RPBE": 0.53}, {"member": "tetragonal MoSi₂(110)", "rev-vdW-DF2": 0.82, "r²SCAN+rVV10": 1.15, "optB88-vdW": 0.79, "RPBE": 0.67}, {"member": "tetragonal MoSi₂(112)", "rev-vdW-DF2": 0.7, "r²SCAN+rVV10": 0.85, "optB88-vdW": 0.68, "RPBE": 0.71}, {"member": "β-Mo₂N(001)", "rev-vdW-DF2": 0.63, "r²SCAN+rVV10": 0.57, "optB88-vdW": 0.67, "RPBE": 0.73}], "agreement": {"margin": 0.05, "all methods but RPBE": {"on_each_member's_sign": {"agree": 9, "disagree": 0}, "on_each_pair's_order": {"agree": 32, "disagree": 1, "too_close_to_tell": 3}}, "all methods": {"on_each_member's_sign": {"agree": 9, "disagree": 0}, "on_each_pair's_order": {"agree": 28, "disagree": 3, "too_close_to_tell": 5}}, "r²SCAN+rVV10 against rev-vdW-DF2": {"on_each_member's_sign": {"agree": 9, "disagree": 0}, "on_each_pair's_order": {"agree": 33, "disagree": 0, "too_close_to_tell": 3}, "mean_difference": 0.0811, "mean_absolute_difference_as_percent_of_the_mean_size": 20.5, "mean_absolute_difference_in_changes_between_members_as_percent_of_their_mean_size": 38.3}, "optB88-vdW against rev-vdW-DF2": {"on_each_member's_sign": {"agree": 9, "disagree": 0}, "on_each_pair's_order": {"agree": 33, "disagree": 0, "too_close_to_tell": 3}, "mean_difference": -0.00444, "mean_absolute_difference_as_percent_of_the_mean_size": 4.1, "mean_absolute_difference_in_changes_between_members_as_percent_of_their_mean_size": 8.6}, "RPBE against rev-vdW-DF2": {"on_each_member's_sign": {"agree": 9, "disagree": 0}, "on_each_pair's_order": {"agree": 29, "disagree": 2, "too_close_to_tell": 5}, "mean_difference": -0.0311, "mean_absolute_difference_as_percent_of_the_mean_size": 23.9, "mean_absolute_difference_in_changes_between_members_as_percent_of_their_mean_size": 49.4}}}]}